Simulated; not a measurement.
{"formula": "C16H38Cl2CuN6O8", "space_group": "P-1", "property": "band gap", "method": {"name": "HSE06, without phonons or spin–orbit coupling", "program": "dft", "known_error": "In our tests on nine magnetic oxides of copper, HSE06's gap was always wider than the measured one, by 1.4 eV on average."}, "notes": ["The least direct gap is taken within one spin.", "Excitations within a partly filled d shell can absorb light far below this gap.", "Coordinates of k are in the reciprocal axes of the conventional cell.", "The remaining notes are on the crystal's structure and ground state.", "r²SCAN+rVV10 can choose the wrong magnetic order, or give one to a crystal that really has none."], "caution": "The crystal's structure or ground state is in some doubt; see the notes after the results.", "values": {"band_gap_eV": 3.69, "gap_type": "between opposite spins", "valence_top_at": "zone-boundary point k = (0, 0, 0.5)", "conduction_bottom_at": "zone-boundary point k = (0, 0.5, 0)", "least_direct_gap_eV": 4.16, "least_direct_gap_at": "zone-boundary point k = (0.5, −0.5, 0)", "sizes_of_the_largest_moments_within_atomic_spheres_μB": {"Cu": 0.66}}, "structure": {"cell": {"a": 8.092, "b": 8.302, "c": 9.913, "alpha": 93.84, "beta": 95.6, "gamma": 117.04}, "sites": [["N", "2i", 0.0744, 0.1473, 0.8428], ["N", "2i", 0.226, 0.0278, 0.3045], ["N", "2i", 0.2718, 0.1297, 0.0784], ["H", "2i", 0.0112, 0.9392, 0.6849], ["H", "2i", 0.0235, 0.1426, 0.6285], ["H", "2i", 0.0426, 0.2515, 0.8632], ["H", "2i", 0.0896, 0.667, 0.3695], ["H", "2i", 0.1163, 0.3982, 0.4395], ["H", "2i", 0.2651, 0.8233, 0.1881], ["H", "2i", 0.259, 0.2769, 0.2524], ["H", "2i", 0.2628, 0.8317, 0.4961], ["H", "2i", 0.2653, 0.5418, 0.5857], ["H", "2i", 0.3168, 0.1252, 0.8142], ["H", "2i", 0.3361, 0.344, 0.7944], ["H", "2i", 0.3274, 0.0449, 0.0531], ["H", "2i", 0.3166, 0.3902, 0.0439], ["H", "2i", 0.3368, 0.5914, 0.2889], ["H", "2i", 0.3394, 0.4109, 0.4835], ["H", "2i", 0.4545, 0.9786, 0.3095], ["H", "2i", 0.4638, 0.2457, 0.261], ["H", "2i", 0.4933, 0.7352, 0.4325], ["H", "2i", 0.5101, 0.348, 0.0219], ["Cu", "1a", 0, 0, 0], ["C", "2i", 0.0263, 0.9515, 0.2951], ["C", "2i", 0.2399, 0.7601, 0.394], ["C", "2i", 0.2626, 0.4903, 0.4808], ["C", "2i", 0.2806, 0.2293, 0.8542], ["C", "2i", 0.3015, 0.8973, 0.2921], ["C", "2i", 0.3116, 0.1797, 0.2298], ["C", "2i", 0.3443, 0.6465, 0.3945], ["C", "2i", 0.3578, 0.2896, 0.0046], ["O", "2i", 0.0085, 0.708, 0.8984], ["O", "2i", 0.1617, 0.5327, 0.8421], ["O", "2i", 0.1883, 0.7736, 0.716], ["O", "2i", 0.3397, 0.8387, 0.9436], ["Cl", "2i", 0.174, 0.7124, 0.8493]], "relaxed_in": "r²SCAN+rVV10", "starting_structure": "a measured one from the Crystallography Open Database"}, "ground_state": {"method": "r²SCAN+rVV10", "program": "dft", "energy_above_hull_meV_per_atom": 391, "band_gap_eV": 1.64, "magnetic_order": "ferromagnetic", "kind_of_order_is_decided_in_this_method": false}, "notes_on_the_results": {"notes": ["The valence top is in the majority spin, and the conduction bottom in the other.", "The remaining notes are on the crystal's structure and ground state.", "The magnetic order is undecided, since the lowest states are too close to rank with confidence. The spins lie 8.1 Å or more apart and hardly couple, so they would be paramagnetic at all but the lowest temperatures."]}, "run_times": {"this_property": ["HSE06 single point with band energies (71 atoms, 18 k-points, bands at 6 k-points, spin-polarised): 1.7 min on 32 vCPUs (Intel Xeon)."]}}